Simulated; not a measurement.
{"formula": "Cs2CrSnCl6", "space_group": "I4/mmm", "property": "magnetic ground state among collinear orders", "method": {"name": "r²SCAN+U+rVV10 (U = 1 eV on Cr)", "program": "dft", "known_error": "On oxides and halides with a U in our tests, it told rightly whether a magnet has a net moment or is an antiferromagnet in 158 of 184, missed measured ordered moments by 0.3 μB on average, and gave an order to 10 of 11 that really have none. Its competing phases and elements may have used any of our builds. Put on one zero, their energies agreed within 0.13 meV per atom in nine of ten, but about one magnetic run in fifty ended in another state."}, "notes": ["The moments are spins alone, and a site's is that within a sphere whose radius is about 0.4 of its atom's shortest bond.", "The values with spin–orbit coupling rest on a further run, with no atom moved and the spins started along c. All the others leave it out.", "In our tests on five chlorides and bromides, the gap in r²SCAN with a U was up to 1.5 eV too narrow.", "With a U, an order of the d orbitals can distort a crystal far more than it really does."], "caution": "Some of these results are doubtful; see the notes after them.", "values": {"magnetic_order": "antiferromagnetic", "kind_of_order_is_decided_in_this_method": null, "net_moment_μB_per_formula_unit": 0.0, "site_moments_μB": {"Cr": [3.47, -3.47]}, "with_spin_orbit": {"sizes_of_spin_moments_μB": {"Cr": 3.46}}, "without_it_on_the_same_k_points": {"sizes_of_spin_moments_μB": {"Cr": 3.46}}, "list_of_orders_from_another_structure_or_filling": [{"order": "an order that has the ground state's share of opposed spins among its nearest pairs (spins opposed in 2/3 of the Cr–Cr pairs at 7.43 Å)", "energy_meV_per_magnetic_atom": -12.3}, {"order": "parallel spins", "energy_meV_per_magnetic_atom": 0}, {"order": "spins opposed in half of the Cr–Cr pairs at 7.43 Å", "energy_meV_per_magnetic_atom": 97}]}, "structure": {"cell": {"a": 7.356, "c": 10.871}, "sites": [["Cs", "4d", 0, 0.5, 0.25], ["Cr", "2a", 0, 0, 0], ["Sn", "2b", 0, 0, 0.5], ["Cl", "4e", 0, 0, 0.2468], ["Cl", "8h", 0.2326, 0.2326, 0]], "relaxed_in": "r²SCAN+U+rVV10 (U = 1 eV on Cr)", "starting_structure": "a calculated one from the Alexandria database"}, "ground_state": {"method": "r²SCAN+U+rVV10", "program": "dft", "energy_above_hull_meV_per_atom": 29}, "notes_on_the_results": {"notes": ["By their coarse meshes of k-points, the list's energies can be several meV off.", "The runs in the list of orders may have had another structure, spin state or filling of the orbitals than the ground state, so their energies needn't measure the coupling of its spins.", "The starting structure has space group Fm-3m with 10 atoms in the primitive cell.", "Spins are opposed in all of the Cr–Cr pairs at 7.36 Å and in half at 7.52 Å. The spins form alternating (110) layers, 5.2 Å apart. In the usual cubic axes of the undistorted crystal, they are (100) layers. With its spins parallel, the net moment is 4.00 μB per formula unit, which counts the spin outside the spheres too.", "This is the lowest state found from ten collinear starts and from another calculation's result. The list's distances and energies, per Cr, are from rougher runs with fewer k-points, on the structure to which parallel spins first relaxed. With the two compared states relaxed and with the full k-points, this state lies 1.4 meV per Cr below parallel spins. The two may differ in their structure, moments or orbitals as well as their order, so that needn't be a coupling of the spins, and the lead may be smaller.", "The electrons with a U may settle in several states, and this is the lowest that a search found in this cell. The orbitals with a U have less symmetry than the starting structure, and the atoms were free to follow.", "The search for the ground state also went on from the structure and moments of another calculation of this crystal, which had ended lower than its usual starts, and whose times aren't counted here. That calculation began from its own structure, in space group I4/mmm, which may have been a measured one.", "The gap depends on the magnetic order: parallel spins lie nearly as low, and may have none."]}}